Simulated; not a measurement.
{"formula": "KLiZnO2", "space_group": "C2/m", "property": "relaxed structure and formation energy", "method": {"name": "r²SCAN", "program": "dft", "known_error": "On oxides and halides in our tests, it missed measured formation enthalpies by 0.07 eV per atom and volumes by 1% on average. Its competing phases and elements may have used any of our builds. Put on one zero, their energies agreed within 0.13 meV per atom in nine of ten, but about one magnetic run in fifty ended in another state."}, "notes": ["A learned potential took the relaxation's first steps, and DFT finished it. No distortion of lower symmetry was looked for, except any that an order of spins or orbitals brings, so the crystal may be unstable against one.", "The hull is built from a list of measured and predicted phases of these elements, in the same method. Most of those were relaxed by a learned potential and then loosely by DFT, which in a few left the potential's cell as it was.", "A label such as O1 counts that element's sites, in the structure's order.", "The formation energy is relative to bcc K, bcc Li, hcp Zn and O₂ molecules.", "Our list of phases has no other structure of this formula, so none was compared.", "The gap in r²SCAN is typically 20 to 30% too narrow, by our tests."], "values": {"formation_energy_eV_per_atom": -1.712, "energy_above_hull_meV_per_atom": 0, "cohesive_energy_eV_per_atom": 3.63, "band_gap_eV": 2.87, "gap_is_direct": true, "least_direct_gap_eV": 2.87, "density_g_per_cm3": 3.75, "volume_Å3_per_atom": 12.71, "magnetic_order": "none", "dimensions_of_bonding": 3, "is_polar": false, "nearest_neighbours_Å": {"Li–O": 1.91, "Zn–O": 1.96, "K–O": 2.82}, "neighbours": {"K": "7 O at 2.82 to 2.99 Å [1 more O at 3.54 Å]", "Li": "4 O (2 at 1.91, 1 at 1.96 and 1 at 2.08 Å) [LiO₄ tetrahedron, angles 104 to 121°]", "Zn": "4 O (1 at 1.96, 2 at 1.97 and 1 at 2.11 Å), 2 Li at 2.52 Å and 1 Zn at 2.65 Å [ZnO₄, with angles of 99, 101, 116 and 117°]", "O1": "3 Li (2 at 1.91 and 1 at 1.96 Å), 2 Zn at 1.96 and 2.11 Å and 2 K at 2.82 Å", "O2": "2 Zn at 1.97 Å, 1 Li at 2.08 Å and 5 K (2 at 2.84, 2 at 2.97 and 1 at 2.99 Å)"}, "shortest_distances_of_other_pairs_Å": {"Li–Li": 2.38, "K–Li": 3.02, "K–K": 3.06, "K–Zn": 3.2}, "lowest_mixture_of_other_formulas": [{"formula": "K2ZnO2", "space_group": "Ibam", "share_of_atoms": 0.375, "formation_energy_eV_per_atom": -1.481, "structure_is_from": "the Materials Project"}, {"formula": "KLiZn2O3", "space_group": "P4_2/mnm", "share_of_atoms": 0.35, "formation_energy_eV_per_atom": -1.7, "structure_is_by_analogy": true}, {"formula": "Li6ZnO4", "space_group": "P4_2/nmc", "share_of_atoms": 0.275, "formation_energy_eV_per_atom": -1.94, "structure_is_from": "the Materials Project"}], "energy_above_that_mixture_meV_per_atom": -29}, "structure": {"cell": {"a": 10.758, "b": 3.331, "c": 8.196, "beta": 120.06}, "sites": [["K", "4i", 0.163, 0, 0.1305], ["Li", "4i", 0.3411, 0, 0.555], ["Zn", "4i", 0.0441, 0, 0.6827], ["O", "4i", 0.1617, 0, 0.5616], ["O", "4i", 0.4626, 0, 0.1946]], "relaxed_in": "r²SCAN", "before_relaxation": {"source": "a calculated one from the Materials Project", "space_group": "C2/m", "cell": {"a": 10.965, "b": 3.387, "c": 8.335, "beta": 120.07}, "sites": [["K", "4i", 0.1635, 0, 0.1299], ["Li", "4i", 0.3411, 0, 0.555], ["Zn", "4i", 0.0441, 0, 0.6825], ["O", "4i", 0.162, 0, 0.5621], ["O", "4i", 0.4614, 0, 0.1934]]}}, "notes_on_the_results": {"notes": ["Through its 4 O, Li shares edges with 2 Li and 2 Zn, and corners with 2 Li (Li–O–Li 121°) and 4 Zn. Through its 4 O, Zn shares edges with 2 Li and 1 Zn, and corners with 4 Li and 2 Zn (Zn–O–Zn 116°). That count leaves out K.", "The relaxed crystal is itself among the listed phases, one from the Materials Project, and the Materials Project or the COD lists a sample in its space group.", "No moments survive from a start with parallel spins.", "The band gap is direct, at Γ."]}, "run_times": {"relaxation_and_ground_state": ["r²SCAN single point, 2 runs (10 atoms): 10 s (81 k-points, spin-polarised) and 13 s (300 k-points) on 4 vCPUs (AMD EPYC).", "r²SCAN relaxation (10 atoms, 81 k-points, 6 steps): 12 s on 4 vCPUs (AMD EPYC).", "r²SCAN single point with band energies, 2 runs (10 atoms, 81 k-points): 7 s (bands at 5 k-points) and 18 s (bands at 140 k-points) on 4 vCPUs (AMD EPYC).", "Together these used 4.0 vCPU-minutes."]}}